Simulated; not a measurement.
{"formula": "ScCo", "space_group": "Cmcm", "property": "magnetic ground state among collinear orders", "method": {"name": "r²SCAN", "program": "dft", "known_error": "On metals of V to Ni other than oxides and halides in our tests, it told rightly whether a magnet has a net moment or is an antiferromagnet in 82 of 96, made strong magnets' net moments 14% too large on average, and gave moments to 13 of 22 that have no magnetic order. Its competing phases and elements may have used any of our builds. Put on one zero, their energies agreed within 0.13 meV per atom in nine of ten, but about one magnetic run in fifty ended in another state."}, "notes": ["The moments are spins alone, and a site's is that within a sphere whose radius is about 0.4 of its atom's shortest bond.", "r²SCAN puts the magnetic metals Cr, Fe and Co too low in energy beside many of their compounds, so one that has been made can seem unstable, most of all where that element is among its competing phases.", "Plain r²SCAN's moments in the antiferromagnetic metals that we tested were about right where the measured ones are large, but 1 to 2 μB too high where those are about 2 μB or less. Plain r²SCAN also gives moments, small or large, to many metals that have no magnetic order."], "caution": "Some of these results are doubtful; see the notes after them.", "values": {"magnetic_order": "antiferromagnetic", "kind_of_order_is_decided_in_this_method": true, "net_moment_μB_per_formula_unit": 0.0, "site_moments_μB": {"Sc": [0.1, -0.1], "Co": [1.33, -1.33]}, "list_of_orders": [{"order": "the ground state's order (spins opposed in none of the Co–Co pairs at 2.18 Å, all at 3.84 Å, half at 4.51 Å and half at 5.17 Å)", "energy_meV_per_magnetic_atom": -47}, {"order": "spins opposed in none of the Co–Co pairs at 2.18 Å, none at 3.84 Å, all at 4.51 Å and all at 5.17 Å", "energy_meV_per_magnetic_atom": -15.0}, {"order": "parallel spins", "energy_meV_per_magnetic_atom": 0}, {"order": "spins opposed in half of the Co–Co pairs at 2.18 Å, all at 3.84 Å, half at 4.51 Å and half at 5.17 Å (0.7 μB on Co)", "energy_meV_per_magnetic_atom": 88}, {"order": "spins opposed in all of the Co–Co pairs at 2.18 Å, none at 3.84 Å, all at 4.51 Å and none at 5.17 Å (0.2 μB on Co)", "energy_meV_per_magnetic_atom": 96}]}, "structure": {"cell": {"a": 3.826, "b": 9.544, "c": 3.741}, "sites": [["Sc", "4c", 0, 0.1475, 0.25], ["Co", "4c", 0, 0.4406, 0.25]], "relaxed_in": "r²SCAN", "starting_structure": "a calculated one from the Alexandria database"}, "ground_state": {"method": "r²SCAN", "program": "dft", "energy_above_hull_meV_per_atom": 156}, "notes_on_the_results": {"notes": ["By their coarse meshes of k-points, the list's energies can be several meV off.", "The crystal lies 156 meV per atom above another structure of this formula, a measured one (COD 1523971) in space group Pm-3m.", "Spins are parallel out to 3.74 Å, and opposed in all of the Co–Co pairs at 3.83 Å and in all at 4.41 Å. The spins form alternating (110) layers, 3.6 Å apart.", "This is the lowest state found from ten collinear starts. The list's distances and energies, per Co, are from rougher runs with fewer k-points, on the structure relaxed from parallel spins. With the two compared states relaxed and with the full k-points, this state lies 48 meV per Co below parallel spins. The list leaves out further states, from +88 up.", "In its magnetic order, a distortion strains the crystal by up to 0.3%, which is averaged out in the structure that is given."]}}